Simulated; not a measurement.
{"series": "N between the atoms in different crystals", "what_changes": "the host, in order of its band gap", "about": "These values are gathered from the members' own records, and the series may have further members that aren't given here. A pair of members is compared in the methods that have both. The methods disagree on it if two put it in opposite orders, each by more than any stated margin, and it's otherwise too close to tell if one is within that margin. Signs are counted likewise. A percentage is null where the mean size is within the margin. Agreement between methods doesn't show that they're right.", "quantities": [{"quantity": "the donor level, at which it stops being positive, in eV below the conduction-band bottom", "methods_and_checks": ["Each member is one guest atom in a supercell at one k-point, corrected for the cell's size, and usually by a larger cell in r²SCAN, which in narrow gaps has four. With VASP its structures were searched for in PBEsol and relaxed in r²SCAN, with rVV10 where that is named. The hybrids HSE06 and DD-RSH-CAM, in our DFT code, start mainly from those and from each other's, and r²SCAN's levels are set against HSE06's band edges, so the three aren't independent. Spin–orbit coupling is left out. Where an element has several sites, members may be on different ones. A value that isn't settled is left out, and the members' own records have further doubts. On 104 measured levels r²SCAN was 14% of the gap off on average, which passed our mark. It missed on 3d metals on a site and in Ge. On 105 measured levels HSE06 was 13% of the gap off on average, which passed our mark. It missed on 3d metals on a site, on interstitials and in Ge. On 98 measured levels DD-RSH-CAM was 16% of the gap off on average, which passed our mark. It missed on 3d metals on a site, on interstitials, in Ge, on single acceptors, on interstitial hydrogen and on 3d metals. The tests of the method as it's run here weren't blind: the calculation, and our rules for which values count, were refined after results on those cases had been seen, though nothing was fitted to them. In earlier blind tests against measurement, all three passed our mark on hydrogen and missed it on single donors, and r²SCAN passed it on 3d metals and missed it on single acceptors. A level in the gap is never negative, so the tally of signs says nothing here."], "members": [{"member": "SnO (P4/nmm)", "note": "None is counted, though there may be one, in each method. It was also given starting structures that our other runs suggested, which other members may have lacked. At a charge of −1 it has taken one O's site in r²SCAN+rVV10, so the atom without a site is the host's."}, {"member": "InSb (F-43m)", "r²SCAN+rVV10": 0.21, "HSE06": 0.2, "DD-RSH-CAM": 0.27}, {"member": "InAs (F-43m)", "r²SCAN+rVV10": 0.14, "HSE06": 0.16, "DD-RSH-CAM": 0.17}, {"member": "MoSi2 (P6_222)", "note": "None is counted, though there may be one, in r²SCAN. It isn't settled in HSE06 and DD-RSH-CAM."}, {"member": "Sb2Te3 (R-3m)", "note": "None is counted, though there may be one, in r²SCAN+rVV10. It isn't settled in HSE06 and DD-RSH-CAM."}, {"member": "Te (P3_121)", "note": "None was found in HSE06 and DD-RSH-CAM.", "r²SCAN+rVV10": 0.49}, {"member": "Ge (Fd-3m)", "note": "It was also given starting structures that our other runs suggested, which other members may have lacked.", "r²SCAN": 0.53, "HSE06": 0.47, "DD-RSH-CAM": 0.48}, {"member": "BiSbTe3 (P2/m)", "note": "None is counted, though there may be one, in each method."}, {"member": "GeTe (R3m)", "note": "None was found in DD-RSH-CAM. None is counted, though there may be one, in r²SCAN+rVV10 and HSE06."}, {"member": "GaSb (F-43m)", "note": "None is counted, though there may be one, in each method."}, {"member": "Bi3SbTe6 (R-3m)", "note": "None is counted, though there may be one, in each method."}, {"member": "GeSi3 (P-4m2)", "r²SCAN": 0.8, "HSE06": 0.78, "DD-RSH-CAM": 0.78}, {"member": "PbSe (Fm-3m)", "note": "None was found in r²SCAN+rVV10 and DD-RSH-CAM. None is counted, though there may be one, in HSE06."}, {"member": "PbS (Fm-3m)", "note": "A spread carrier makes it less sure in HSE06. None was found in DD-RSH-CAM. None is counted, though there may be one, in r²SCAN+rVV10.", "HSE06": 0.79}, {"member": "Bi2Se3 (R-3m)", "note": "It is (+1/−1) in r²SCAN+rVV10. It is (+2/−1) in HSE06 and DD-RSH-CAM.", "r²SCAN+rVV10": 0.51, "HSE06": 0.48, "DD-RSH-CAM": 0.47}, {"member": "Bi2Te3 (R-3m)", "note": "None was found in r²SCAN+rVV10 and DD-RSH-CAM. None is counted, though there may be one, in HSE06."}, {"member": "NbO2 (I4_1/a)", "note": "None is counted, though there may be one, in r²SCAN. It isn't settled in HSE06 and DD-RSH-CAM. The host is probably unstable at 0 K. HSE06 isn't given the part of the larger supercell's change that it has already gained. It was also given starting structures that our other runs suggested, which other members may have lacked. At a charge of +1 and −1 it has taken one O's site in r²SCAN, so the atom without a site is the host's."}, {"member": "In3AlAs4 (P-43m)", "note": "It isn't settled in r²SCAN+rVV10.", "HSE06": 0.74, "DD-RSH-CAM": 0.79}, {"member": "GaAlSb2 (P-4m2)", "note": "None was found in HSE06.", "r²SCAN+rVV10": 1.01, "DD-RSH-CAM": 1.14}, {"member": "GeSi (F-43m)", "r²SCAN": 0.77, "HSE06": 0.74, "DD-RSH-CAM": 0.68}, {"member": "Si (Fd-3m)", "r²SCAN": 0.64, "HSE06": 0.64, "DD-RSH-CAM": 0.6}, {"member": "Cu2O (Pn-3m)", "note": "None is counted, though there may be one, in r²SCAN. It isn't settled in DD-RSH-CAM. It was also given starting structures that our other runs suggested, which other members may have lacked.", "HSE06": 1.9}, {"member": "In4AsP3 (P-43m)", "r²SCAN+rVV10": 0.78, "HSE06": 0.83, "DD-RSH-CAM": 0.77}, {"member": "InSe (R3m)", "note": "None was found in r²SCAN+rVV10 and DD-RSH-CAM.", "HSE06": 1.12}, {"member": "MoTe2 (P6_3/mmc)", "note": "It has no larger supercell.", "r²SCAN+rVV10": 0.71, "HSE06": 0.82, "DD-RSH-CAM": 0.77}, {"member": "GaAs (F-43m)", "note": "It isn't settled in r²SCAN.", "HSE06": 1.26, "DD-RSH-CAM": 1.41}, {"member": "MoSe2 (P6_3/mmc)", "note": "It has no larger supercell.", "r²SCAN+rVV10": 1.17, "HSE06": 1.21, "DD-RSH-CAM": 1.16}, {"member": "MoS2 (P6_3/mmc)", "note": "None was found in each method."}, {"member": "MoS2 (R3m)", "note": "None was found in each method."}, {"member": "GeSe (Pnma)", "note": "It is (+1/−1) in each method.", "r²SCAN+rVV10": 1.2, "HSE06": 1.14, "DD-RSH-CAM": 1.06}, {"member": "Al2SbAs (P-4m2)", "r²SCAN+rVV10": 0.98, "HSE06": 0.99, "DD-RSH-CAM": 1.01}, {"member": "InP (F-43m)", "r²SCAN+rVV10": 0.91, "HSE06": 0.94, "DD-RSH-CAM": 0.93}, {"member": "Ga7AlAs8 (F-43m)", "note": "None was found in HSE06 and DD-RSH-CAM. It isn't settled in r²SCAN."}, {"member": "CdSe (P6_3mc)", "r²SCAN+rVV10": 0.7, "HSE06": 0.68, "DD-RSH-CAM": 0.88}, {"member": "Ge4Se3S (P-1)", "note": "None is counted, though there may be one, in r²SCAN+rVV10. It isn't settled in HSE06 and DD-RSH-CAM."}, {"member": "Sb2Se3 (Pnma)", "note": "It is (+3/−1) in r²SCAN+rVV10. It is (+1/−1) in HSE06 and DD-RSH-CAM.", "r²SCAN+rVV10": 1.04, "HSE06": 1.01, "DD-RSH-CAM": 0.99}, {"member": "WSe2 (P6_3/mmc)", "note": "It has no larger supercell.", "r²SCAN+rVV10": 1.38, "HSE06": 1.41, "DD-RSH-CAM": 1.36}, {"member": "WS2 (P6_3/mmc)", "note": "None was found in each method."}, {"member": "Al4Sb3As (P-43m)", "r²SCAN+rVV10": 1.13, "HSE06": 1.22, "DD-RSH-CAM": 1.21}, {"member": "CdTe (F-43m)", "r²SCAN+rVV10": 1.03, "HSE06": 1.1, "DD-RSH-CAM": 1.3}, {"member": "Ge4SeS3 (P-1)", "note": "It is (+1/−1) in HSE06.", "r²SCAN+rVV10": 1.2, "HSE06": 1.1, "DD-RSH-CAM": 1.04}, {"member": "ZnO (P6_3mc)", "note": "It was also given starting structures that our other runs suggested, which other members may have lacked.", "r²SCAN": 0.58, "HSE06": 0.55, "DD-RSH-CAM": 0.78}, {"member": "Ga3AlAs4 (P-43m)", "r²SCAN": 1.6, "HSE06": 1.61, "DD-RSH-CAM": 1.76}, {"member": "HfS2 (P-3m1)", "r²SCAN+rVV10": 1.64, "HSE06": 1.65, "DD-RSH-CAM": 1.74}, {"member": "BAs (F-43m)", "r²SCAN": 1.19, "HSE06": 1.17, "DD-RSH-CAM": 1.19}, {"member": "Al8SbAs7 (F-43m)", "r²SCAN": 1.38, "HSE06": 1.44, "DD-RSH-CAM": 1.47}, {"member": "BP (F-43m)", "note": "It is (+1/−1) in each method.", "r²SCAN": 0.78, "HSE06": 0.83, "DD-RSH-CAM": 0.8}, {"member": "AlSb (F-43m)", "r²SCAN+rVV10": 1.59, "HSE06": 1.72, "DD-RSH-CAM": 1.68}, {"member": "GaAlAs2 (P-4m2)", "r²SCAN": 1.73, "HSE06": 1.79, "DD-RSH-CAM": 1.88}, {"member": "Sb2S3 (Pnma)", "note": "It is (+3/0) in r²SCAN+rVV10. It is (+3/−1) in HSE06 and DD-RSH-CAM.", "r²SCAN+rVV10": 1.27, "HSE06": 1.28, "DD-RSH-CAM": 1.24}, {"member": "As2Se3 (P2_1/c)", "note": "It is (+1/−1) in each method.", "r²SCAN+rVV10": 1.31, "HSE06": 1.31, "DD-RSH-CAM": 1.38}, {"member": "CdS (F-43m)", "r²SCAN": 0.66, "HSE06": 0.69, "DD-RSH-CAM": 0.83}, {"member": "CdS (P6_3mc)", "r²SCAN+rVV10": 0.87, "HSE06": 0.87, "DD-RSH-CAM": 1.01}, {"member": "In2O3 (Ia-3)", "note": "It was also given starting structures that our other runs suggested, which other members may have lacked.", "r²SCAN": 0.39, "HSE06": 0.39, "DD-RSH-CAM": 0.5}, {"member": "SiC (F-43m)", "note": "It was also given starting structures that our other runs suggested, which other members may have lacked. At a charge of +3 and +2 it has taken one C's site in r²SCAN, so the atom without a site is the host's.", "r²SCAN": 0.98, "HSE06": 1.1, "DD-RSH-CAM": 1.15}, {"member": "SnO2 (P4_2/mnm)", "r²SCAN": 1.14, "HSE06": 1.1, "DD-RSH-CAM": 1.4}, {"member": "ZnInGaO4 (R3m)", "note": "It has no larger supercell.", "r²SCAN": 0.82, "HSE06": 0.82, "DD-RSH-CAM": 1.05}, {"member": "GeSe2 (I-42d)", "r²SCAN+rVV10": 1.54, "HSE06": 1.53, "DD-RSH-CAM": 1.78}, {"member": "GeAsSe (Pnna)", "r²SCAN+rVV10": 1.63, "HSE06": 1.65, "DD-RSH-CAM": 1.74}, {"member": "AlAs (F-43m)", "r²SCAN": 1.77, "HSE06": 1.83, "DD-RSH-CAM": 1.89}, {"member": "GaP (F-43m)", "r²SCAN": 1.93, "HSE06": 1.81, "DD-RSH-CAM": 1.8}, {"member": "ZnTe (F-43m)", "r²SCAN+rVV10": 1.98, "HSE06": 2.0, "DD-RSH-CAM": 2.36}, {"member": "InAl3As4 (P-43m)", "note": "It was also given starting structures that our other runs suggested, which other members may have lacked.", "r²SCAN": 1.43, "HSE06": 1.38, "DD-RSH-CAM": 1.38}, {"member": "ZnSe (F-43m)", "r²SCAN": 1.72, "HSE06": 1.77, "DD-RSH-CAM": 2.11}, {"member": "Ga3AlP4 (P-43m)", "r²SCAN": 1.97, "HSE06": 1.98, "DD-RSH-CAM": 1.97}, {"member": "InAlP2 (P-4m2)", "r²SCAN": 1.84, "HSE06": 1.93, "DD-RSH-CAM": 1.85}, {"member": "AlP (F-43m)", "r²SCAN": 1.75, "HSE06": 1.82, "DD-RSH-CAM": 1.9}, {"member": "GaAl3P4 (P-43m)", "r²SCAN": 1.89, "HSE06": 1.93, "DD-RSH-CAM": 1.98}, {"member": "MgZn7Se8 (F-43m)", "r²SCAN": 1.84, "HSE06": 1.88, "DD-RSH-CAM": 2.27}, {"member": "Zn2SnO4 (P4_122)", "r²SCAN": 1.05, "HSE06": 1.05, "DD-RSH-CAM": 1.37}, {"member": "InAl3P4 (P-43m)", "r²SCAN": 1.79, "HSE06": 1.65, "DD-RSH-CAM": 1.67}, {"member": "MgZn3Se4 (P-43m)", "r²SCAN": 1.87, "HSE06": 1.9, "DD-RSH-CAM": 2.3}, {"member": "WO3 (P2_1/c)", "note": "It isn't settled in HSE06 and DD-RSH-CAM. At a charge of +1 it has taken one O's site in r²SCAN, so the atom without a site is the host's.", "r²SCAN": 0.66}, {"member": "TiO2 (P4_2/mnm)", "note": "It is (+3/−1) in each method.", "r²SCAN": 1.56, "HSE06": 1.25, "DD-RSH-CAM": 1.55}, {"member": "BaTiO3 (P4mm)", "note": "It is (+2/0) in each method. The host is probably unstable at 0 K. It was also given starting structures that our other runs suggested, which other members may have lacked. At a charge of −3 it has taken one O's site in r²SCAN, so the atom without a site is the host's.", "r²SCAN": 1.56, "HSE06": 1.42, "DD-RSH-CAM": 1.82}, {"member": "CeO2 (Fm-3m)", "note": "It is (+1/−1) in each method. It was also given starting structures that our other runs suggested, which other members may have lacked. At a charge of −3 it has taken one O's site in r²SCAN, so the atom without a site is the host's.", "r²SCAN": 1.37, "HSE06": 1.12, "DD-RSH-CAM": 2.22}, {"member": "Zn4SeS3 (P-43m)", "r²SCAN": 2.02, "HSE06": 2.09, "DD-RSH-CAM": 2.34}, {"member": "Mg3CdTe4 (P-43m)", "r²SCAN+rVV10": 2.01, "HSE06": 2.11, "DD-RSH-CAM": 2.51}, {"member": "MgZnSe2 (P-4m2)", "r²SCAN+rVV10": 1.89, "HSE06": 1.93, "DD-RSH-CAM": 2.4}, {"member": "GeO2 (P4_2/mnm)", "note": "It is (+3/0) in DD-RSH-CAM.", "r²SCAN": 2.05, "HSE06": 2.06, "DD-RSH-CAM": 2.51}, {"member": "SiC (P6_3mc)", "note": "It was also given starting structures that our other runs suggested, which other members may have lacked. At a charge of +3 and +2 it has taken one C's site in r²SCAN, so the atom without a site is the host's.", "r²SCAN": 2.14, "HSE06": 2.21, "DD-RSH-CAM": 2.25}, {"member": "MgZnO2 (Pmc2_1)", "r²SCAN": 1.51, "HSE06": 1.48, "DD-RSH-CAM": 1.93}, {"member": "ZnS (F-43m)", "r²SCAN": 2.17, "HSE06": 2.26, "DD-RSH-CAM": 2.52}, {"member": "BaTiO3 (R3m)", "note": "It is (+2/0) in r²SCAN and HSE06. It was also given starting structures that our other runs suggested, which other members may have lacked. At a charge of −3 it has taken one O's site in r²SCAN, so the atom without a site is the host's.", "r²SCAN": 2.12, "HSE06": 2.1, "DD-RSH-CAM": 2.54}, {"member": "SrBi2Ta2O9 (Cmc2_1)", "note": "It is (+3/0) in r²SCAN and HSE06. It isn't settled in DD-RSH-CAM. It was also given starting structures that our other runs suggested, which other members may have lacked. At a charge of −3 it has taken one O's site in r²SCAN, so the atom without a site is the host's.", "r²SCAN": 1.73, "HSE06": 1.53}, {"member": "Pb2ZrTiO6 (R3m)", "note": "It is (+3/0) in each method. At a charge of −3 it has taken one O's site in r²SCAN, so the atom without a site is the host's.", "r²SCAN": 2.43, "HSE06": 2.32, "DD-RSH-CAM": 2.5}, {"member": "Ga2O3 (C2/m)", "note": "It was also given starting structures that our other runs suggested, which other members may have lacked.", "r²SCAN": 2.05, "HSE06": 2.06, "DD-RSH-CAM": 2.44}, {"member": "B4C (Cm)", "note": "None was found in each method."}, {"member": "PbZrO3 (Pbam)", "note": "It is (+3/0) in r²SCAN and HSE06. It isn't settled in DD-RSH-CAM. The host is probably unstable at 0 K. It was also given starting structures that our other runs suggested, which other members may have lacked. At a charge of −3 it has taken one O's site in r²SCAN, so the atom without a site is the host's.", "r²SCAN": 2.61, "HSE06": 2.52}, {"member": "TeO2 (P4_12_12)", "note": "It is (+3/0) in each method.", "r²SCAN": 2.47, "HSE06": 2.53, "DD-RSH-CAM": 2.92}, {"member": "Ga2O3 (R-3c)", "note": "It is (+3/0) in HSE06. It is (+2/0) in DD-RSH-CAM. It was also given starting structures that our other runs suggested, which other members may have lacked. At a charge of −3 it has taken one O's site in r²SCAN, so the atom without a site is the host's.", "r²SCAN": 2.28, "HSE06": 2.25, "DD-RSH-CAM": 2.58}, {"member": "La2O3 (Ia-3)", "note": "It is (+2/0) in each method. It was also given starting structures that our other runs suggested, which other members may have lacked. At a charge of −3 it has taken one O's site in r²SCAN, so the atom without a site is the host's.", "r²SCAN": 3.05, "HSE06": 2.89, "DD-RSH-CAM": 3.17}, {"member": "LiNbO3 (R3c)", "note": "It is (+2/0) in each method. It was also given starting structures that our other runs suggested, which other members may have lacked. At a charge of −3 it has taken one O's site in r²SCAN, so the atom without a site is the host's.", "r²SCAN": 2.49, "HSE06": 2.44, "DD-RSH-CAM": 2.71}, {"member": "ZrO2 (P2_1/c)", "note": "It is (+1/−1) in HSE06. It was also given starting structures that our other runs suggested, which other members may have lacked. At a charge of −3 it has taken one O's site in r²SCAN, so the atom without a site is the host's.", "r²SCAN": 2.82, "HSE06": 2.73, "DD-RSH-CAM": 3.1}, {"member": "HfZrO4 (Cmmm)", "r²SCAN": 3.47, "HSE06": 3.45, "DD-RSH-CAM": 3.76}, {"member": "La2O3 (P-3m1)", "note": "At a charge of −3 it has taken one O's site in r²SCAN, so the atom without a site is the host's.", "r²SCAN": 3.1, "HSE06": 2.97, "DD-RSH-CAM": 3.08}, {"member": "HfZrO4 (P-1)", "note": "It is (+1/−1) in each method. It was also given starting structures that our other runs suggested, which other members may have lacked. At a charge of −3 it has taken one O's site in r²SCAN, so the atom without a site is the host's.", "r²SCAN": 2.96, "HSE06": 2.89, "DD-RSH-CAM": 3.25}, {"member": "C (Fd-3m)", "r²SCAN": 4.53, "HSE06": 4.59, "DD-RSH-CAM": 4.66}, {"member": "LiTaO3 (R3c)", "note": "It is (+2/0) in each method. It was also given starting structures that our other runs suggested, which other members may have lacked. At a charge of −3 it has taken one O's site in r²SCAN, so the atom without a site is the host's.", "r²SCAN": 2.95, "HSE06": 2.82, "DD-RSH-CAM": 3.08}, {"member": "LaAlO3 (R-3c)", "note": "It is (+2/0) in HSE06 and DD-RSH-CAM. It was also given starting structures that our other runs suggested, which other members may have lacked. At a charge of −3 it has taken one O's site in r²SCAN, so the atom without a site is the host's.", "r²SCAN": 3.57, "HSE06": 3.65, "DD-RSH-CAM": 3.87}, {"member": "ZrO2 (Pca2_1)", "note": "It was also given starting structures that our other runs suggested, which other members may have lacked. At a charge of −3 it has taken one O's site in r²SCAN, so the atom without a site is the host's.", "r²SCAN": 3.42, "HSE06": 3.26, "DD-RSH-CAM": 3.64}, {"member": "Sc2O3 (Ia-3)", "note": "It is (+2/0) in DD-RSH-CAM. At a charge of −3 it has taken one O's site in r²SCAN, so the atom without a site is the host's.", "r²SCAN": 3.7, "HSE06": 3.5, "DD-RSH-CAM": 4.26}, {"member": "Dy2O3 (Ia-3)", "note": "It is (+2/0) in each method. At a charge of −3 it has taken one O's site in r²SCAN, so the atom without a site is the host's.", "r²SCAN": 3.58, "HSE06": 3.5, "DD-RSH-CAM": 3.75}, {"member": "HfZrO4 (P2_1)", "note": "It was also given starting structures that our other runs suggested, which other members may have lacked. At a charge of −3 it has taken one O's site in r²SCAN, so the atom without a site is the host's.", "r²SCAN": 3.76, "HSE06": 3.48, "DD-RSH-CAM": 3.87}, {"member": "HfO2 (P2_1/c)", "note": "It was also given starting structures that our other runs suggested, which other members may have lacked. At a charge of −3 it has taken one O's site in r²SCAN, so the atom without a site is the host's.", "r²SCAN": 3.35, "HSE06": 3.2, "DD-RSH-CAM": 3.65}, {"member": "Y2O3 (Ia-3)", "note": "It is (+2/0) in HSE06. At a charge of −3 it has taken one O's site in r²SCAN, so the atom without a site is the host's.", "r²SCAN": 3.76, "HSE06": 3.64, "DD-RSH-CAM": 3.93}, {"member": "HfO2 (Pca2_1)", "note": "It was also given starting structures that our other runs suggested, which other members may have lacked. At a charge of −3 it has taken one O's site in r²SCAN, so the atom without a site is the host's.", "r²SCAN": 4.07, "HSE06": 3.87, "DD-RSH-CAM": 4.28}, {"member": "YOF (R-3m)", "note": "It is (+1/−1) in each method. At a charge of −3 it has taken one F's site in r²SCAN, so the atom without a site is the host's.", "r²SCAN": 3.86, "HSE06": 3.76, "DD-RSH-CAM": 4.4}, {"member": "MgO (Fm-3m)", "note": "It was also given starting structures that our other runs suggested, which other members may have lacked. At a charge of −3 it has taken one O's site in r²SCAN, so the atom without a site is the host's.", "r²SCAN": 4.06, "HSE06": 4.15, "DD-RSH-CAM": 4.73}, {"member": "MgAl2O4 (Fd-3m)", "note": "It was also given starting structures that our other runs suggested, which other members may have lacked. At a charge of −3 it has taken one O's site in r²SCAN, so the atom without a site is the host's.", "r²SCAN": 4.5, "HSE06": 4.49, "DD-RSH-CAM": 5.02}, {"member": "SiO2 (P3_221)", "note": "It was also given starting structures that our other runs suggested, which other members may have lacked. At a charge of −1 and −3 it has taken one O's site in r²SCAN, so the atom without a site is the host's.", "r²SCAN": 5.56, "HSE06": 5.51, "DD-RSH-CAM": 6.81}, {"member": "Al2O3 (R-3c)", "note": "It is (+3/0) in HSE06 and DD-RSH-CAM. It was also given starting structures that our other runs suggested, which other members may have lacked. At a charge of −3 it has taken one O's site in r²SCAN, so the atom without a site is the host's.", "r²SCAN": 5.68, "HSE06": 5.62, "DD-RSH-CAM": 6.2}, {"member": "CaF2 (Fm-3m)", "note": "At a charge of 0, −2 and −3 it has taken one F's site in r²SCAN, so the atom without a site is the host's.", "r²SCAN": 5.64, "HSE06": 5.61, "DD-RSH-CAM": 6.55}, {"member": "AlF3 (R-3c)", "note": "At a charge of −1 and −3 it has taken one F's site in r²SCAN, so the atom without a site is the host's.", "r²SCAN": 7.54, "HSE06": 7.72, "DD-RSH-CAM": 9.23}], "agreement": {"margin": 0.05, "all methods": {"on_each_member's_sign": {"agree": 93, "disagree": 0}, "on_each_pair's_order": {"agree": 3815, "disagree": 117, "too_close_to_tell": 225}}, "DD-RSH-CAM against HSE06": {"on_each_member's_sign": {"agree": 90, "disagree": 0}, "on_each_pair's_order": {"agree": 3709, "disagree": 96, "too_close_to_tell": 200}, "mean_difference": 0.235, "mean_absolute_difference_as_percent_of_the_mean_size": 12.4, "mean_absolute_difference_in_changes_between_members_as_percent_of_their_mean_size": 20.5}, "r²SCAN against HSE06": {"on_each_member's_sign": {"agree": 65, "disagree": 0}, "on_each_pair's_order": {"agree": 1982, "disagree": 10, "too_close_to_tell": 88}, "mean_difference": 0.036, "mean_absolute_difference_as_percent_of_the_mean_size": 3.4, "mean_absolute_difference_in_changes_between_members_as_percent_of_their_mean_size": 7.3}, "r²SCAN+rVV10 against HSE06": {"on_each_member's_sign": {"agree": 25, "disagree": 0}, "on_each_pair's_order": {"agree": 276, "disagree": 2, "too_close_to_tell": 22}, "mean_difference": -0.0208, "mean_absolute_difference_as_percent_of_the_mean_size": 3.5, "mean_absolute_difference_in_changes_between_members_as_percent_of_their_mean_size": 10.0}}}, {"quantity": "formation energy from the elements at 0 K, with the Fermi level in mid-gap, in eV", "methods_and_checks": ["The guest comes from its element at 0 K, and any atom that it replaces returns to its own, so no compound limits their chemical potentials. The Fermi level is in the middle of HSE06's gap, and each method has its own lowest charge there. The elements have r²SCAN's structures and magnetic orders in each method, but for weak moments and moves worth under 0.05 eV, and any change that r²SCAN found in a larger supercell is added in each. Unless it's noted otherwise, the r²SCAN and rev-vdW-DF2 values are VASP's, shifted by our DFT code's difference from it on single points in r²SCAN. The HSE06 value comes from the same code and supercells as its levels, with no dispersion forces. The rev-vdW-DF2 value comes from single points in VASP on r²SCAN's structures and spins, at each charge within 0.5 eV of the lowest in r²SCAN. HSE06's and rev-vdW-DF2's formation energies haven't been checked against measurements."], "members": [{"member": "SnO (P4/nmm)", "note": "It was also given starting structures that our other runs suggested, which other members may have lacked. At a charge of −1 it has taken one O's site in r²SCAN+rVV10, so the atom without a site is the host's.", "r²SCAN+rVV10": 1.56, "rev-vdW-DF2": 1.83}, {"member": "InSb (F-43m)", "note": "The charge in mid-gap is 0 in r²SCAN+rVV10, 0 in HSE06, +1 in rev-vdW-DF2.", "r²SCAN+rVV10": 2.84, "HSE06": 3.29, "rev-vdW-DF2": 2.66}, {"member": "InAs (F-43m)", "r²SCAN+rVV10": 2.88, "HSE06": 3.28, "rev-vdW-DF2": 2.87}, {"member": "MoSi2 (P6_222)", "r²SCAN": 2.81, "rev-vdW-DF2": 2.56}, {"member": "Sb2Te3 (R-3m)", "r²SCAN+rVV10": 2.1, "rev-vdW-DF2": 2.06}, {"member": "Te (P3_121)", "r²SCAN+rVV10": 2.93, "HSE06": 3.34, "rev-vdW-DF2": 2.82}, {"member": "Ge (Fd-3m)", "note": "It was also given starting structures that our other runs suggested, which other members may have lacked.", "r²SCAN": 2.67, "HSE06": 2.98, "rev-vdW-DF2": 2.55}, {"member": "BiSbTe3 (P2/m)", "r²SCAN+rVV10": 2.25, "rev-vdW-DF2": 2.2}, {"member": "GeTe (R3m)", "r²SCAN+rVV10": 1.75, "HSE06": 2.05, "rev-vdW-DF2": 1.85}, {"member": "GaSb (F-43m)", "r²SCAN+rVV10": 2.53, "HSE06": 2.95, "rev-vdW-DF2": 2.34}, {"member": "Bi3SbTe6 (R-3m)", "r²SCAN+rVV10": 2.36, "rev-vdW-DF2": 2.27}, {"member": "GeSi3 (P-4m2)", "r²SCAN": 1.14, "HSE06": 1.35, "rev-vdW-DF2": 1.03}, {"member": "PbSe (Fm-3m)", "r²SCAN+rVV10": 2.8, "HSE06": 3.16, "rev-vdW-DF2": 2.71}, {"member": "PbS (Fm-3m)", "r²SCAN+rVV10": 2.6, "HSE06": 2.93, "rev-vdW-DF2": 2.51}, {"member": "Bi2Se3 (R-3m)", "r²SCAN+rVV10": 2.87, "HSE06": 3.27, "rev-vdW-DF2": 2.78}, {"member": "Bi2Te3 (R-3m)", "r²SCAN+rVV10": 2.54, "HSE06": 2.92, "rev-vdW-DF2": 2.46}, {"member": "In3AlAs4 (P-43m)", "r²SCAN+rVV10": 2.25, "HSE06": 2.66}, {"member": "GaAlSb2 (P-4m2)", "r²SCAN+rVV10": 1.22, "HSE06": 1.68, "rev-vdW-DF2": 1.2}, {"member": "As2Se3 (C2/m)", "r²SCAN+rVV10": 1.82, "rev-vdW-DF2": 2.1}, {"member": "GeSi (F-43m)", "r²SCAN": 1.73, "HSE06": 2.0, "rev-vdW-DF2": 1.57}, {"member": "Si (Fd-3m)", "r²SCAN": 1.31, "HSE06": 1.57, "rev-vdW-DF2": 1.22}, {"member": "Cu2O (Pn-3m)", "note": "It was also given starting structures that our other runs suggested, which other members may have lacked.", "r²SCAN": 2.15, "HSE06": 3.51, "rev-vdW-DF2": 2.17}, {"member": "In4AsP3 (P-43m)", "r²SCAN+rVV10": 2.2, "HSE06": 2.54, "rev-vdW-DF2": 2.33}, {"member": "InSe (R3m)", "r²SCAN+rVV10": 2.24, "HSE06": 2.73, "rev-vdW-DF2": 2.28}, {"member": "MoTe2 (P6_3/mmc)", "note": "It has no larger supercell.", "r²SCAN+rVV10": 1.96, "HSE06": 2.4, "rev-vdW-DF2": 1.74}, {"member": "GaAs (F-43m)", "r²SCAN": 2.87, "HSE06": 3.23}, {"member": "MoSe2 (P6_3/mmc)", "note": "It has no larger supercell.", "r²SCAN+rVV10": 2.48, "HSE06": 3.03, "rev-vdW-DF2": 2.24}, {"member": "MoS2 (P6_3/mmc)", "note": "The charge in mid-gap is −1 in r²SCAN+rVV10, 0 in HSE06, −1 in rev-vdW-DF2.", "r²SCAN+rVV10": 2.57, "HSE06": 3.14, "rev-vdW-DF2": 2.32}, {"member": "MoS2 (R3m)", "r²SCAN+rVV10": 2.65, "HSE06": 3.23, "rev-vdW-DF2": 2.4}, {"member": "GeSe (Pnma)", "r²SCAN+rVV10": 1.91, "HSE06": 2.2, "rev-vdW-DF2": 1.87}, {"member": "Al2SbAs (P-4m2)", "r²SCAN+rVV10": 1.0, "HSE06": 1.4, "rev-vdW-DF2": 1.05}, {"member": "InP (F-43m)", "r²SCAN+rVV10": 2.46, "HSE06": 2.81, "rev-vdW-DF2": 2.56}, {"member": "Ga7AlAs8 (F-43m)", "r²SCAN": 2.29, "HSE06": 2.27}, {"member": "CdSe (P6_3mc)", "r²SCAN+rVV10": 3.54, "HSE06": 3.91, "rev-vdW-DF2": 3.55}, {"member": "Ge4Se3S (P-1)", "r²SCAN+rVV10": 1.7, "rev-vdW-DF2": 2.06}, {"member": "Sb2Se3 (Pnma)", "r²SCAN+rVV10": 1.93, "HSE06": 2.33, "rev-vdW-DF2": 1.84}, {"member": "WSe2 (P6_3/mmc)", "note": "It has no larger supercell.", "r²SCAN+rVV10": 2.33, "HSE06": 2.85, "rev-vdW-DF2": 2.09}, {"member": "WS2 (P6_3/mmc)", "r²SCAN+rVV10": 2.52, "HSE06": 3.01, "rev-vdW-DF2": 2.29}, {"member": "Al4Sb3As (P-43m)", "r²SCAN+rVV10": 1.15, "HSE06": 1.56, "rev-vdW-DF2": 1.18}, {"member": "CdTe (F-43m)", "r²SCAN+rVV10": 3.58, "HSE06": 4.02, "rev-vdW-DF2": 3.52}, {"member": "Ge4SeS3 (P-1)", "r²SCAN+rVV10": 1.65, "HSE06": 1.95, "rev-vdW-DF2": 1.54}, {"member": "ZnO (P6_3mc)", "note": "It was also given starting structures that our other runs suggested, which other members may have lacked.", "r²SCAN": 3.58, "HSE06": 3.85, "rev-vdW-DF2": 3.71}, {"member": "Ga3AlAs4 (P-43m)", "r²SCAN": 2.25, "HSE06": 2.52, "rev-vdW-DF2": 2.11}, {"member": "HfS2 (P-3m1)", "r²SCAN+rVV10": 1.22, "HSE06": 1.57, "rev-vdW-DF2": 1.02}, {"member": "BAs (F-43m)", "r²SCAN": 3.6, "HSE06": 3.76, "rev-vdW-DF2": 3.36}, {"member": "Al8SbAs7 (F-43m)", "r²SCAN": 1.29, "HSE06": 1.5, "rev-vdW-DF2": 1.25}, {"member": "BP (F-43m)", "r²SCAN": 3.65, "HSE06": 3.8, "rev-vdW-DF2": 3.63}, {"member": "AlSb (F-43m)", "r²SCAN+rVV10": 1.33, "HSE06": 1.66, "rev-vdW-DF2": 1.24}, {"member": "GaAlAs2 (P-4m2)", "note": "The charge in mid-gap is 0 in r²SCAN, 0 in HSE06, −1 in rev-vdW-DF2.", "r²SCAN": 1.77, "HSE06": 2.03, "rev-vdW-DF2": 1.66}, {"member": "Sb2S3 (Pnma)", "r²SCAN+rVV10": 1.78, "HSE06": 2.12, "rev-vdW-DF2": 1.71}, {"member": "As2Se3 (P2_1/c)", "r²SCAN+rVV10": 1.84, "HSE06": 2.15, "rev-vdW-DF2": 1.79}, {"member": "CdS (F-43m)", "r²SCAN": 3.23, "HSE06": 3.46, "rev-vdW-DF2": 3.23}, {"member": "CdS (P6_3mc)", "r²SCAN+rVV10": 3.21, "HSE06": 3.55, "rev-vdW-DF2": 3.31}, {"member": "In2O3 (Ia-3)", "note": "It was also given starting structures that our other runs suggested, which other members may have lacked.", "r²SCAN": 3.09, "HSE06": 2.98, "rev-vdW-DF2": 3.06}, {"member": "SiC (F-43m)", "note": "It was also given starting structures that our other runs suggested, which other members may have lacked. At a charge of +3 and +2 it has taken one C's site in r²SCAN, so the atom without a site is the host's.", "r²SCAN": 4.17, "HSE06": 4.41, "rev-vdW-DF2": 4.29}, {"member": "SnO2 (P4_2/mnm)", "r²SCAN": 4.9, "HSE06": 4.87, "rev-vdW-DF2": 4.66}, {"member": "ZnInGaO4 (R3m)", "note": "It has no larger supercell.", "r²SCAN": 3.61, "HSE06": 3.84, "rev-vdW-DF2": 3.72}, {"member": "GeSe2 (I-42d)", "r²SCAN+rVV10": 2.25, "HSE06": 2.55, "rev-vdW-DF2": 2.12}, {"member": "GeAsSe (Pnna)", "r²SCAN+rVV10": 1.75, "HSE06": 2.06, "rev-vdW-DF2": 1.72}, {"member": "AlAs (F-43m)", "r²SCAN": 1.9, "HSE06": 2.12, "rev-vdW-DF2": 1.81}, {"member": "GaP (F-43m)", "r²SCAN": 2.49, "HSE06": 2.76, "rev-vdW-DF2": 2.48}, {"member": "ZnTe (F-43m)", "r²SCAN+rVV10": 3.26, "HSE06": 3.78, "rev-vdW-DF2": 3.13}, {"member": "InAl3As4 (P-43m)", "note": "It was also given starting structures that our other runs suggested, which other members may have lacked.", "r²SCAN": 1.91, "HSE06": 2.14, "rev-vdW-DF2": 1.77}, {"member": "ZnSe (F-43m)", "r²SCAN": 3.75, "HSE06": 4.04, "rev-vdW-DF2": 3.64}, {"member": "Ga3AlP4 (P-43m)", "note": "The charge in mid-gap is 0 in r²SCAN, 0 in HSE06, −1 in rev-vdW-DF2.", "r²SCAN": 2.07, "HSE06": 2.32, "rev-vdW-DF2": 2.07}, {"member": "InAlP2 (P-4m2)", "r²SCAN": 1.68, "HSE06": 1.89, "rev-vdW-DF2": 1.53}, {"member": "AlP (F-43m)", "r²SCAN": 1.67, "HSE06": 1.89, "rev-vdW-DF2": 1.67}, {"member": "GaAl3P4 (P-43m)", "r²SCAN": 1.64, "HSE06": 1.88, "rev-vdW-DF2": 1.67}, {"member": "MgZn7Se8 (F-43m)", "r²SCAN": 3.4, "HSE06": 3.68, "rev-vdW-DF2": 3.37}, {"member": "Zn2SnO4 (P4_122)", "r²SCAN": 3.76, "HSE06": 4.0, "rev-vdW-DF2": 3.8}, {"member": "InAl3P4 (P-43m)", "r²SCAN": 1.75, "HSE06": 1.97, "rev-vdW-DF2": 1.75}, {"member": "MgZn3Se4 (P-43m)", "r²SCAN": 3.33, "HSE06": 3.62, "rev-vdW-DF2": 3.27}, {"member": "WO3 (P2_1/c)", "note": "At a charge of +1 it has taken one O's site in r²SCAN, so the atom without a site is the host's.", "r²SCAN": 1.5, "rev-vdW-DF2": 1.16}, {"member": "TiO2 (P4_2/mnm)", "note": "The shift of VASP's values is 0.38 eV downwards.", "r²SCAN": 3.79, "rev-vdW-DF2": 3.58}, {"member": "BaTiO3 (P4mm)", "note": "The shift of VASP's values is 0.26 eV downwards. The host is probably unstable at 0 K. It was also given starting structures that our other runs suggested, which other members may have lacked. At a charge of −3 it has taken one O's site in r²SCAN, so the atom without a site is the host's.", "r²SCAN": 4.31, "HSE06": 4.17, "rev-vdW-DF2": 4.28}, {"member": "CeO2 (Fm-3m)", "note": "The charge in mid-gap is +1 in r²SCAN, +2 in HSE06, +1 in rev-vdW-DF2. It was also given starting structures that our other runs suggested, which other members may have lacked. At a charge of −3 it has taken one O's site in r²SCAN, so the atom without a site is the host's.", "r²SCAN": 3.67, "HSE06": 3.4, "rev-vdW-DF2": 3.59}, {"member": "Zn4SeS3 (P-43m)", "r²SCAN": 3.38, "HSE06": 3.66, "rev-vdW-DF2": 3.33}, {"member": "Mg3CdTe4 (P-43m)", "r²SCAN+rVV10": 2.72, "HSE06": 3.1, "rev-vdW-DF2": 2.44}, {"member": "MgZnSe2 (P-4m2)", "note": "The charge in mid-gap is 0 in r²SCAN+rVV10, 0 in HSE06, −1 in rev-vdW-DF2.", "r²SCAN+rVV10": 3.2, "HSE06": 3.54, "rev-vdW-DF2": 3.06}, {"member": "GeO2 (P4_2/mnm)", "note": "The charge in mid-gap is 0 in r²SCAN, 0 in HSE06, +1 in rev-vdW-DF2.", "r²SCAN": 6.42, "HSE06": 6.45, "rev-vdW-DF2": 6.41}, {"member": "TiO2 (I4_1/amd)", "note": "The shift of VASP's values is 0.22 eV downwards. It was also given starting structures that our other runs suggested, which other members may have lacked.", "r²SCAN": 2.79, "rev-vdW-DF2": 2.55}, {"member": "SiC (P6_3mc)", "note": "It was also given starting structures that our other runs suggested, which other members may have lacked. At a charge of +3 and +2 it has taken one C's site in r²SCAN, so the atom without a site is the host's.", "r²SCAN": 3.95, "HSE06": 4.06, "rev-vdW-DF2": 4.0}, {"member": "MgZnO2 (Pmc2_1)", "r²SCAN": 3.75, "HSE06": 3.96, "rev-vdW-DF2": 3.84}, {"member": "ZnS (F-43m)", "r²SCAN": 3.74, "HSE06": 4.01, "rev-vdW-DF2": 3.67}, {"member": "BaTiO3 (R3m)", "note": "It was also given starting structures that our other runs suggested, which other members may have lacked. At a charge of −3 it has taken one O's site in r²SCAN, so the atom without a site is the host's.", "r²SCAN": 4.61, "HSE06": 4.67, "rev-vdW-DF2": 4.44}, {"member": "SrBi2Ta2O9 (Cmc2_1)", "note": "It was also given starting structures that our other runs suggested, which other members may have lacked. At a charge of −3 it has taken one O's site in r²SCAN, so the atom without a site is the host's.", "r²SCAN": 2.67, "HSE06": 2.46, "rev-vdW-DF2": 2.53}, {"member": "Pb2ZrTiO6 (R3m)", "note": "At a charge of −3 it has taken one O's site in r²SCAN, so the atom without a site is the host's.", "r²SCAN": 3.52, "HSE06": 3.73, "rev-vdW-DF2": 3.14}, {"member": "Ga2O3 (C2/m)", "note": "It was also given starting structures that our other runs suggested, which other members may have lacked.", "r²SCAN": 4.55, "HSE06": 4.73, "rev-vdW-DF2": 4.54}, {"member": "B4C (Cm)", "r²SCAN": 1.19, "HSE06": 1.1, "rev-vdW-DF2": 0.91}, {"member": "PbZrO3 (Pbam)", "note": "The host is probably unstable at 0 K. It was also given starting structures that our other runs suggested, which other members may have lacked. At a charge of −3 it has taken one O's site in r²SCAN, so the atom without a site is the host's.", "r²SCAN": 3.21, "HSE06": 3.3, "rev-vdW-DF2": 2.95}, {"member": "Ga2O3 (R-3c)", "note": "The charge in mid-gap is +1 in r²SCAN, +3 in HSE06, +3 in rev-vdW-DF2. It was also given starting structures that our other runs suggested, which other members may have lacked. At a charge of −3 it has taken one O's site in r²SCAN, so the atom without a site is the host's.", "r²SCAN": 5.8, "HSE06": 5.73, "rev-vdW-DF2": 5.64}, {"member": "La2O3 (Ia-3)", "note": "The charge in mid-gap is 0 in r²SCAN, 0 in HSE06, −1 in rev-vdW-DF2. It was also given starting structures that our other runs suggested, which other members may have lacked. At a charge of −3 it has taken one O's site in r²SCAN, so the atom without a site is the host's.", "r²SCAN": 3.22, "HSE06": 3.32, "rev-vdW-DF2": 3.02}, {"member": "ZrO2 (P2_1/c)", "note": "It was also given starting structures that our other runs suggested, which other members may have lacked. At a charge of −3 it has taken one O's site in r²SCAN, so the atom without a site is the host's.", "r²SCAN": 4.33, "HSE06": 4.5, "rev-vdW-DF2": 3.99}, {"member": "HfZrO4 (Cmmm)", "r²SCAN": 3.9, "rev-vdW-DF2": 3.58}, {"member": "La2O3 (P-3m1)", "note": "At a charge of −3 it has taken one O's site in r²SCAN, so the atom without a site is the host's.", "r²SCAN": 3.41, "HSE06": 3.53, "rev-vdW-DF2": 3.05}, {"member": "HfZrO4 (P-1)", "note": "It was also given starting structures that our other runs suggested, which other members may have lacked. At a charge of −3 it has taken one O's site in r²SCAN, so the atom without a site is the host's.", "r²SCAN": 4.32, "HSE06": 4.53, "rev-vdW-DF2": 3.99}, {"member": "C (Fd-3m)", "r²SCAN": 9.9, "HSE06": 9.79, "rev-vdW-DF2": 9.77}, {"member": "LiTaO3 (R3c)", "note": "It was also given starting structures that our other runs suggested, which other members may have lacked. At a charge of −3 it has taken one O's site in r²SCAN, so the atom without a site is the host's.", "r²SCAN": 4.42, "HSE06": 4.51, "rev-vdW-DF2": 4.28}, {"member": "LaAlO3 (R-3c)", "note": "It was also given starting structures that our other runs suggested, which other members may have lacked. At a charge of −3 it has taken one O's site in r²SCAN, so the atom without a site is the host's.", "r²SCAN": 5.84, "HSE06": 5.72, "rev-vdW-DF2": 5.51}, {"member": "ZrO2 (Pca2_1)", "note": "The charge in mid-gap is −1 in r²SCAN, 0 in HSE06, −1 in rev-vdW-DF2. It was also given starting structures that our other runs suggested, which other members may have lacked. At a charge of −3 it has taken one O's site in r²SCAN, so the atom without a site is the host's.", "r²SCAN": 4.44, "HSE06": 4.57, "rev-vdW-DF2": 4.05}, {"member": "Sc2O3 (Ia-3)", "note": "The charge in mid-gap is −1 in r²SCAN, 0 in HSE06, −1 in rev-vdW-DF2. At a charge of −3 it has taken one O's site in r²SCAN, so the atom without a site is the host's.", "r²SCAN": 4.31, "HSE06": 4.55, "rev-vdW-DF2": 3.93}, {"member": "Dy2O3 (Ia-3)", "note": "At a charge of −3 it has taken one O's site in r²SCAN, so the atom without a site is the host's.", "r²SCAN": 3.77, "rev-vdW-DF2": 3.67}, {"member": "HfZrO4 (P2_1)", "note": "It was also given starting structures that our other runs suggested, which other members may have lacked. At a charge of −3 it has taken one O's site in r²SCAN, so the atom without a site is the host's.", "r²SCAN": 4.3, "HSE06": 4.51, "rev-vdW-DF2": 3.97}, {"member": "HfO2 (P2_1/c)", "note": "It was also given starting structures that our other runs suggested, which other members may have lacked. At a charge of −3 it has taken one O's site in r²SCAN, so the atom without a site is the host's.", "r²SCAN": 4.43, "HSE06": 4.66, "rev-vdW-DF2": 4.15}, {"member": "Y2O3 (Ia-3)", "note": "The charge in mid-gap is 0 in r²SCAN, 0 in HSE06, −1 in rev-vdW-DF2. At a charge of −3 it has taken one O's site in r²SCAN, so the atom without a site is the host's.", "r²SCAN": 3.8, "HSE06": 3.91, "rev-vdW-DF2": 3.59}, {"member": "HfO2 (Pca2_1)", "note": "It was also given starting structures that our other runs suggested, which other members may have lacked. At a charge of −3 it has taken one O's site in r²SCAN, so the atom without a site is the host's.", "r²SCAN": 4.28, "HSE06": 4.51, "rev-vdW-DF2": 3.98}, {"member": "Y3Al5O12 (Ia-3d)", "note": "It was also given starting structures that our other runs suggested, which other members may have lacked. At a charge of −3 it has taken one O's site in r²SCAN, so the atom without a site is the host's.", "r²SCAN": 5.27, "rev-vdW-DF2": 5.18}, {"member": "ZrSiO4 (I4_1/amd)", "note": "It was also given starting structures that our other runs suggested, which other members may have lacked. At a charge of −3 it has taken one O's site in r²SCAN, so the atom without a site is the host's.", "r²SCAN": 5.11, "rev-vdW-DF2": 4.76}, {"member": "YOF (R-3m)", "note": "At a charge of −3 it has taken one F's site in r²SCAN, so the atom without a site is the host's.", "r²SCAN": 4.24, "HSE06": 4.42, "rev-vdW-DF2": 3.95}, {"member": "MgO (Fm-3m)", "note": "It was also given starting structures that our other runs suggested, which other members may have lacked. At a charge of −3 it has taken one O's site in r²SCAN, so the atom without a site is the host's.", "r²SCAN": 6.45, "HSE06": 6.47, "rev-vdW-DF2": 6.45}, {"member": "HfSiO4 (I4_1/amd)", "note": "It was also given starting structures that our other runs suggested, which other members may have lacked. At a charge of −3 it has taken one O's site in r²SCAN, so the atom without a site is the host's.", "r²SCAN": 5.01, "rev-vdW-DF2": 4.72}, {"member": "MgAl2O4 (Fd-3m)", "note": "It was also given starting structures that our other runs suggested, which other members may have lacked. At a charge of −3 it has taken one O's site in r²SCAN, so the atom without a site is the host's.", "r²SCAN": 5.89, "HSE06": 5.99, "rev-vdW-DF2": 5.82}, {"member": "SiO2 (P3_221)", "note": "It was also given starting structures that our other runs suggested, which other members may have lacked. At a charge of −1 and −3 it has taken one O's site in r²SCAN, so the atom without a site is the host's.", "r²SCAN": 4.55, "HSE06": 4.67, "rev-vdW-DF2": 4.29}, {"member": "Al2O3 (R-3c)", "note": "It was also given starting structures that our other runs suggested, which other members may have lacked. At a charge of −3 it has taken one O's site in r²SCAN, so the atom without a site is the host's.", "r²SCAN": 7.19, "HSE06": 7.12, "rev-vdW-DF2": 6.91}, {"member": "CaF2 (Fm-3m)", "note": "At a charge of 0, −2 and −3 it has taken one F's site in r²SCAN, so the atom without a site is the host's.", "r²SCAN": 6.84, "HSE06": 7.12, "rev-vdW-DF2": 6.82}, {"member": "AlF3 (R-3c)", "note": "At a charge of −1 and −3 it has taken one F's site in r²SCAN, so the atom without a site is the host's.", "r²SCAN": 5.55, "HSE06": 5.74, "rev-vdW-DF2": 5.54}], "agreement": {"margin": 0.1, "all methods": {"on_each_member's_sign": {"agree": 116, "disagree": 0}, "on_each_pair's_order": {"agree": 5159, "disagree": 116, "too_close_to_tell": 464}}, "HSE06 against rev-vdW-DF2": {"on_each_member's_sign": {"agree": 98, "disagree": 0}, "on_each_pair's_order": {"agree": 4297, "disagree": 89, "too_close_to_tell": 367}, "mean_difference": 0.362, "mean_absolute_difference_as_percent_of_the_mean_size": 12.0, "mean_absolute_difference_in_changes_between_members_as_percent_of_their_mean_size": 15.0}, "r²SCAN against rev-vdW-DF2": {"on_each_member's_sign": {"agree": 71, "disagree": 0}, "on_each_pair's_order": {"agree": 2281, "disagree": 22, "too_close_to_tell": 182}, "mean_difference": 0.138, "mean_absolute_difference_as_percent_of_the_mean_size": 4.3, "mean_absolute_difference_in_changes_between_members_as_percent_of_their_mean_size": 9.3}, "r²SCAN+rVV10 against rev-vdW-DF2": {"on_each_member's_sign": {"agree": 42, "disagree": 0}, "on_each_pair's_order": {"agree": 727, "disagree": 13, "too_close_to_tell": 121}, "mean_difference": 0.0576, "mean_absolute_difference_as_percent_of_the_mean_size": 5.8, "mean_absolute_difference_in_changes_between_members_as_percent_of_their_mean_size": 22.5}}}, {"quantity": "the acceptor level, at which it turns negative, in eV above the valence-band top", "methods_and_checks": ["Each member is one guest atom in a supercell at one k-point, corrected for the cell's size, and usually by a larger cell in r²SCAN, which in narrow gaps has four. With VASP its structures were searched for in PBEsol and relaxed in r²SCAN, with rVV10 where that is named. The hybrids HSE06 and DD-RSH-CAM, in our DFT code, start mainly from those and from each other's, and r²SCAN's levels are set against HSE06's band edges, so the three aren't independent. Spin–orbit coupling is left out. Where an element has several sites, members may be on different ones. A value that isn't settled is left out, and the members' own records have further doubts. On 104 measured levels r²SCAN was 14% of the gap off on average, which passed our mark. It missed on 3d metals on a site and in Ge. On 105 measured levels HSE06 was 13% of the gap off on average, which passed our mark. It missed on 3d metals on a site, on interstitials and in Ge. On 98 measured levels DD-RSH-CAM was 16% of the gap off on average, which passed our mark. It missed on 3d metals on a site, on interstitials, in Ge, on single acceptors, on interstitial hydrogen and on 3d metals. The tests of the method as it's run here weren't blind: the calculation, and our rules for which values count, were refined after results on those cases had been seen, though nothing was fitted to them. In earlier blind tests against measurement, all three passed our mark on hydrogen and missed it on single donors, and r²SCAN passed it on 3d metals and missed it on single acceptors. A level in the gap is never negative, so the tally of signs says nothing here."], "members": [{"member": "InSb (F-43m)", "note": "None was found in each method."}, {"member": "InAs (F-43m)", "note": "None was found in each method."}, {"member": "MoSi2 (P6_222)", "note": "None is counted, though there may be one, in r²SCAN. It isn't settled in HSE06 and DD-RSH-CAM."}, {"member": "Sb2Te3 (R-3m)", "note": "None is counted, though there may be one, in r²SCAN+rVV10. It isn't settled in HSE06 and DD-RSH-CAM."}, {"member": "Te (P3_121)", "r²SCAN+rVV10": 0.22, "HSE06": 0.28, "DD-RSH-CAM": 0.18}, {"member": "Ge (Fd-3m)", "note": "It was also given starting structures that our other runs suggested, which other members may have lacked.", "r²SCAN": 0.28, "HSE06": 0.3, "DD-RSH-CAM": 0.33}, {"member": "GeTe (R3m)", "note": "A hydrogen-like model gives it in each method.", "r²SCAN+rVV10": 0.0, "HSE06": 0.0, "DD-RSH-CAM": 0.0}, {"member": "GaSb (F-43m)", "note": "It rests on a trapped carrier's orbital in r²SCAN+rVV10.", "r²SCAN+rVV10": 0.35, "HSE06": 0.36, "DD-RSH-CAM": 0.35}, {"member": "GeSi3 (P-4m2)", "r²SCAN": 0.73, "HSE06": 0.76, "DD-RSH-CAM": 0.79}, {"member": "PbSe (Fm-3m)", "note": "A hydrogen-like model gives it in r²SCAN+rVV10 and DD-RSH-CAM. A spread carrier makes it less sure in HSE06.", "r²SCAN+rVV10": 0.0, "HSE06": 0.01, "DD-RSH-CAM": 0.0}, {"member": "PbS (Fm-3m)", "note": "A spread carrier makes it less sure in HSE06 and DD-RSH-CAM.", "r²SCAN+rVV10": 0.04, "HSE06": 0.12, "DD-RSH-CAM": 0.06}, {"member": "Bi2Se3 (R-3m)", "note": "It is (+1/−1) in r²SCAN+rVV10. It is (+2/−1) in HSE06 and DD-RSH-CAM.", "r²SCAN+rVV10": 0.3, "HSE06": 0.36, "DD-RSH-CAM": 0.28}, {"member": "Bi2Te3 (R-3m)", "r²SCAN+rVV10": 0.1, "HSE06": 0.1, "DD-RSH-CAM": 0.01}, {"member": "NbO2 (I4_1/a)", "note": "None is counted, though there may be one, in r²SCAN. It isn't settled in HSE06 and DD-RSH-CAM. The host is probably unstable at 0 K. HSE06 isn't given the part of the larger supercell's change that it has already gained. It was also given starting structures that our other runs suggested, which other members may have lacked. At a charge of +1 and −1 it has taken one O's site in r²SCAN, so the atom without a site is the host's."}, {"member": "In3AlAs4 (P-43m)", "note": "It rests on a trapped carrier's orbital in r²SCAN+rVV10.", "r²SCAN+rVV10": 0.99, "HSE06": 1.0, "DD-RSH-CAM": 1.03}, {"member": "GaAlSb2 (P-4m2)", "r²SCAN+rVV10": 0.63, "HSE06": 0.57, "DD-RSH-CAM": 0.58}, {"member": "As2Se3 (C2/m)", "note": "A spread carrier makes it less sure in DD-RSH-CAM. It isn't settled in HSE06.", "r²SCAN+rVV10": 0.12, "DD-RSH-CAM": 0.2}, {"member": "GeSi (F-43m)", "r²SCAN": 0.64, "HSE06": 0.62, "DD-RSH-CAM": 0.59}, {"member": "Si (Fd-3m)", "r²SCAN": 0.89, "HSE06": 0.84, "DD-RSH-CAM": 0.88}, {"member": "Cu2O (Pn-3m)", "note": "It isn't settled in DD-RSH-CAM. It was also given starting structures that our other runs suggested, which other members may have lacked.", "r²SCAN": 1.24, "HSE06": 1.1}, {"member": "In4AsP3 (P-43m)", "note": "None was found in each method."}, {"member": "InSe (R3m)", "r²SCAN+rVV10": 0.3, "HSE06": 0.34, "DD-RSH-CAM": 0.62}, {"member": "MoTe2 (P6_3/mmc)", "note": "It has no larger supercell.", "r²SCAN+rVV10": 0.9, "HSE06": 0.74, "DD-RSH-CAM": 0.7}, {"member": "GaAs (F-43m)", "note": "It rests on a trapped carrier's orbital in r²SCAN.", "r²SCAN": 0.91, "HSE06": 0.83, "DD-RSH-CAM": 0.87}, {"member": "MoSe2 (P6_3/mmc)", "note": "It has no larger supercell.", "r²SCAN+rVV10": 0.65, "HSE06": 0.69, "DD-RSH-CAM": 0.67}, {"member": "MoS2 (P6_3/mmc)", "r²SCAN+rVV10": 0.7, "HSE06": 0.69, "DD-RSH-CAM": 0.68}, {"member": "MoS2 (R3m)", "r²SCAN+rVV10": 0.67, "HSE06": 0.64, "DD-RSH-CAM": 0.63}, {"member": "GeSe (Pnma)", "note": "It is (+1/−1) in each method.", "r²SCAN+rVV10": 0.16, "HSE06": 0.22, "DD-RSH-CAM": 0.24}, {"member": "Al2SbAs (P-4m2)", "note": "It is (0/−2) in each method.", "r²SCAN+rVV10": 0.93, "HSE06": 0.97, "DD-RSH-CAM": 0.98}, {"member": "InP (F-43m)", "note": "None was found in each method."}, {"member": "Ga7AlAs8 (F-43m)", "note": "It rests on a trapped carrier's orbital in r²SCAN.", "r²SCAN": 0.77, "HSE06": 1.07, "DD-RSH-CAM": 1.13}, {"member": "CdSe (P6_3mc)", "r²SCAN+rVV10": 1.47, "HSE06": 1.56, "DD-RSH-CAM": 2.01}, {"member": "Ge4Se3S (P-1)", "note": "None is counted, though there may be one, in r²SCAN+rVV10. It isn't settled in HSE06 and DD-RSH-CAM."}, {"member": "Sb2Se3 (Pnma)", "note": "It is (+3/−1) in r²SCAN+rVV10. It is (+1/−1) in HSE06 and DD-RSH-CAM.", "r²SCAN+rVV10": 0.37, "HSE06": 0.44, "DD-RSH-CAM": 0.39}, {"member": "WSe2 (P6_3/mmc)", "note": "It has no larger supercell.", "r²SCAN+rVV10": 0.67, "HSE06": 0.69, "DD-RSH-CAM": 0.71}, {"member": "WS2 (P6_3/mmc)", "r²SCAN+rVV10": 0.69, "HSE06": 0.67, "DD-RSH-CAM": 0.71}, {"member": "Al4Sb3As (P-43m)", "r²SCAN+rVV10": 0.98, "HSE06": 0.9, "DD-RSH-CAM": 0.93}, {"member": "CdTe (F-43m)", "r²SCAN+rVV10": 1.26, "HSE06": 1.47, "DD-RSH-CAM": 1.75}, {"member": "Ge4SeS3 (P-1)", "note": "It is (+1/−1) in HSE06.", "r²SCAN+rVV10": 0.46, "HSE06": 0.54, "DD-RSH-CAM": 0.59}, {"member": "ZnO (P6_3mc)", "note": "None is counted, though there may be one, in each method. It was also given starting structures that our other runs suggested, which other members may have lacked."}, {"member": "Ga3AlAs4 (P-43m)", "r²SCAN": 0.78, "HSE06": 0.81, "DD-RSH-CAM": 0.88}, {"member": "HfS2 (P-3m1)", "r²SCAN+rVV10": 0.38, "HSE06": 0.35, "DD-RSH-CAM": 0.49}, {"member": "BAs (F-43m)", "r²SCAN": 1.0, "HSE06": 0.97, "DD-RSH-CAM": 1.04}, {"member": "Al8SbAs7 (F-43m)", "note": "It is (0/−3) in r²SCAN.", "r²SCAN": 1.18, "HSE06": 1.17, "DD-RSH-CAM": 1.24}, {"member": "BP (F-43m)", "note": "It is (+1/−1) in each method.", "r²SCAN": 1.18, "HSE06": 1.13, "DD-RSH-CAM": 1.15}, {"member": "AlSb (F-43m)", "r²SCAN+rVV10": 0.83, "HSE06": 0.74, "DD-RSH-CAM": 0.78}, {"member": "GaAlAs2 (P-4m2)", "r²SCAN": 0.95, "HSE06": 0.96, "DD-RSH-CAM": 1.03}, {"member": "Sb2S3 (Pnma)", "note": "It is (+3/−1) in HSE06 and DD-RSH-CAM.", "r²SCAN+rVV10": 0.57, "HSE06": 0.56, "DD-RSH-CAM": 0.57}, {"member": "As2Se3 (P2_1/c)", "note": "It is (+1/−1) in each method.", "r²SCAN+rVV10": 0.69, "HSE06": 0.73, "DD-RSH-CAM": 0.78}, {"member": "CdS (F-43m)", "note": "None was found in each method."}, {"member": "CdS (P6_3mc)", "r²SCAN+rVV10": 2.03, "HSE06": 2.11, "DD-RSH-CAM": 2.65}, {"member": "In2O3 (Ia-3)", "note": "None is counted, though there may be one, in each method. It was also given starting structures that our other runs suggested, which other members may have lacked."}, {"member": "SiC (F-43m)", "note": "None is counted, though there may be one, in r²SCAN. It was also given starting structures that our other runs suggested, which other members may have lacked. At a charge of +3 and +2 it has taken one C's site in r²SCAN, so the atom without a site is the host's.", "HSE06": 2.22, "DD-RSH-CAM": 2.41}, {"member": "SnO2 (P4_2/mnm)", "note": "None is counted, though there may be one, in each method."}, {"member": "ZnInGaO4 (R3m)", "note": "None is counted, though there may be one, in each method. It has no larger supercell."}, {"member": "GeSe2 (I-42d)", "r²SCAN+rVV10": 1.35, "HSE06": 1.43, "DD-RSH-CAM": 1.65}, {"member": "GeAsSe (Pnna)", "r²SCAN+rVV10": 1.47, "HSE06": 1.57, "DD-RSH-CAM": 1.64}, {"member": "AlAs (F-43m)", "r²SCAN": 1.23, "HSE06": 1.21, "DD-RSH-CAM": 1.3}, {"member": "GaP (F-43m)", "r²SCAN": 1.41, "HSE06": 1.44, "DD-RSH-CAM": 1.54}, {"member": "ZnTe (F-43m)", "r²SCAN+rVV10": 1.03, "HSE06": 1.06, "DD-RSH-CAM": 1.42}, {"member": "InAl3As4 (P-43m)", "note": "It was also given starting structures that our other runs suggested, which other members may have lacked.", "r²SCAN": 0.99, "HSE06": 0.99, "DD-RSH-CAM": 1.06}, {"member": "ZnSe (F-43m)", "r²SCAN": 1.84, "HSE06": 1.86, "DD-RSH-CAM": 2.35}, {"member": "Ga3AlP4 (P-43m)", "r²SCAN": 1.27, "HSE06": 1.26, "DD-RSH-CAM": 1.37}, {"member": "InAlP2 (P-4m2)", "r²SCAN": 1.06, "HSE06": 1.01, "DD-RSH-CAM": 1.1}, {"member": "AlP (F-43m)", "r²SCAN": 1.68, "HSE06": 1.61, "DD-RSH-CAM": 1.75}, {"member": "GaAl3P4 (P-43m)", "r²SCAN": 1.54, "HSE06": 1.49, "DD-RSH-CAM": 1.6}, {"member": "MgZn7Se8 (F-43m)", "r²SCAN": 1.7, "HSE06": 1.68, "DD-RSH-CAM": 2.15}, {"member": "Zn2SnO4 (P4_122)", "note": "None is counted, though there may be one, in HSE06.", "r²SCAN": 3.22, "DD-RSH-CAM": 4.67}, {"member": "InAl3P4 (P-43m)", "r²SCAN": 1.4, "HSE06": 1.34, "DD-RSH-CAM": 1.45}, {"member": "MgZn3Se4 (P-43m)", "r²SCAN": 1.81, "HSE06": 1.78, "DD-RSH-CAM": 2.28}, {"member": "PbTiO3 (P4mm)", "note": "It was also given starting structures that our other runs suggested, which other members may have lacked. At a charge of −3 it has taken one O's site in r²SCAN, so the atom without a site is the host's.", "r²SCAN": 1.58, "HSE06": 1.63, "DD-RSH-CAM": 2.03}, {"member": "WO3 (P2_1/c)", "note": "None is counted, though there may be one, in r²SCAN. It isn't settled in HSE06 and DD-RSH-CAM. At a charge of +1 it has taken one O's site in r²SCAN, so the atom without a site is the host's."}, {"member": "TiO2 (P4_2/mnm)", "note": "It is (+3/−1) in each method.", "r²SCAN": 1.82, "HSE06": 2.16, "DD-RSH-CAM": 2.57}, {"member": "BaTiO3 (P4mm)", "note": "The host is probably unstable at 0 K. It was also given starting structures that our other runs suggested, which other members may have lacked. At a charge of −3 it has taken one O's site in r²SCAN, so the atom without a site is the host's.", "r²SCAN": 2.34, "HSE06": 2.42, "DD-RSH-CAM": 3.12}, {"member": "CeO2 (Fm-3m)", "note": "It is (+1/−1) in each method. It was also given starting structures that our other runs suggested, which other members may have lacked. At a charge of −3 it has taken one O's site in r²SCAN, so the atom without a site is the host's.", "r²SCAN": 2.26, "HSE06": 2.51, "DD-RSH-CAM": 2.92}, {"member": "SrTiO3 (Pm-3m)", "note": "The host is probably unstable at 0 K.", "r²SCAN": 2.15, "HSE06": 2.18, "DD-RSH-CAM": 2.84}, {"member": "Zn4SeS3 (P-43m)", "r²SCAN": 2.09, "HSE06": 2.09, "DD-RSH-CAM": 2.66}, {"member": "Mg3CdTe4 (P-43m)", "r²SCAN+rVV10": 1.29, "HSE06": 1.3, "DD-RSH-CAM": 1.84}, {"member": "MgZnSe2 (P-4m2)", "r²SCAN+rVV10": 1.49, "HSE06": 1.53, "DD-RSH-CAM": 2.18}, {"member": "GeO2 (P4_2/mnm)", "r²SCAN": 3.05, "HSE06": 3.03, "DD-RSH-CAM": 4.21}, {"member": "SiC (P6_3mc)", "note": "It was also given starting structures that our other runs suggested, which other members may have lacked. At a charge of +3 and +2 it has taken one C's site in r²SCAN, so the atom without a site is the host's.", "r²SCAN": 2.24, "HSE06": 2.05, "DD-RSH-CAM": 2.23}, {"member": "MgZnO2 (Pmc2_1)", "r²SCAN": 3.5, "HSE06": 3.59, "DD-RSH-CAM": 5.14}, {"member": "ZnS (F-43m)", "r²SCAN": 2.38, "HSE06": 2.37, "DD-RSH-CAM": 2.96}, {"member": "BaTiO3 (R3m)", "note": "It was also given starting structures that our other runs suggested, which other members may have lacked. At a charge of −3 it has taken one O's site in r²SCAN, so the atom without a site is the host's.", "r²SCAN": 2.63, "HSE06": 2.77, "DD-RSH-CAM": 3.49}, {"member": "SrBi2Ta2O9 (Cmc2_1)", "note": "It isn't settled in DD-RSH-CAM. It was also given starting structures that our other runs suggested, which other members may have lacked. At a charge of −3 it has taken one O's site in r²SCAN, so the atom without a site is the host's.", "r²SCAN": 2.23, "HSE06": 2.23}, {"member": "Pb2ZrTiO6 (R3m)", "note": "At a charge of −3 it has taken one O's site in r²SCAN, so the atom without a site is the host's.", "r²SCAN": 1.71, "HSE06": 1.76, "DD-RSH-CAM": 2.16}, {"member": "Ga2O3 (C2/m)", "note": "It was also given starting structures that our other runs suggested, which other members may have lacked.", "r²SCAN": 2.62, "HSE06": 2.69, "DD-RSH-CAM": 3.92}, {"member": "Nb2O5 (C2/c)", "r²SCAN": 2.93, "HSE06": 3.07, "DD-RSH-CAM": 3.71}, {"member": "B4C (Cm)", "r²SCAN": 1.32, "HSE06": 1.15, "DD-RSH-CAM": 1.3}, {"member": "PbZrO3 (Pbam)", "note": "It isn't settled in DD-RSH-CAM. The host is probably unstable at 0 K. It was also given starting structures that our other runs suggested, which other members may have lacked. At a charge of −3 it has taken one O's site in r²SCAN, so the atom without a site is the host's.", "r²SCAN": 1.71, "HSE06": 1.72}, {"member": "Ga2O3 (R-3c)", "note": "It was also given starting structures that our other runs suggested, which other members may have lacked. At a charge of −3 it has taken one O's site in r²SCAN, so the atom without a site is the host's.", "r²SCAN": 3.3, "HSE06": 3.23, "DD-RSH-CAM": 4.22}, {"member": "Ta2O5 (C2/c)", "note": "It was also given starting structures that our other runs suggested, which other members may have lacked.", "r²SCAN": 2.92, "HSE06": 3.03, "DD-RSH-CAM": 3.76}, {"member": "La2O3 (Ia-3)", "note": "It was also given starting structures that our other runs suggested, which other members may have lacked. At a charge of −3 it has taken one O's site in r²SCAN, so the atom without a site is the host's.", "r²SCAN": 2.57, "HSE06": 2.66, "DD-RSH-CAM": 3.73}, {"member": "LiNbO3 (R3c)", "note": "It was also given starting structures that our other runs suggested, which other members may have lacked. At a charge of −3 it has taken one O's site in r²SCAN, so the atom without a site is the host's.", "r²SCAN": 3.21, "HSE06": 3.34, "DD-RSH-CAM": 4.17}, {"member": "ZrO2 (P2_1/c)", "note": "It is (+1/−1) in HSE06. It was also given starting structures that our other runs suggested, which other members may have lacked. At a charge of −3 it has taken one O's site in r²SCAN, so the atom without a site is the host's.", "r²SCAN": 2.52, "HSE06": 2.55, "DD-RSH-CAM": 3.27}, {"member": "HfZrO4 (Cmmm)", "r²SCAN": 2.0, "HSE06": 2.13, "DD-RSH-CAM": 3.06}, {"member": "La2O3 (P-3m1)", "note": "At a charge of −3 it has taken one O's site in r²SCAN, so the atom without a site is the host's.", "r²SCAN": 2.46, "HSE06": 2.51, "DD-RSH-CAM": 3.37}, {"member": "HfZrO4 (P-1)", "note": "It is (+1/−1) in each method. It was also given starting structures that our other runs suggested, which other members may have lacked. At a charge of −3 it has taken one O's site in r²SCAN, so the atom without a site is the host's.", "r²SCAN": 2.42, "HSE06": 2.56, "DD-RSH-CAM": 3.28}, {"member": "C (Fd-3m)", "r²SCAN": 4.04, "HSE06": 3.95, "DD-RSH-CAM": 4.13}, {"member": "LiTaO3 (R3c)", "note": "It was also given starting structures that our other runs suggested, which other members may have lacked. At a charge of −3 it has taken one O's site in r²SCAN, so the atom without a site is the host's.", "r²SCAN": 3.3, "HSE06": 3.43, "DD-RSH-CAM": 4.34}, {"member": "LaAlO3 (R-3c)", "note": "It was also given starting structures that our other runs suggested, which other members may have lacked. At a charge of −3 it has taken one O's site in r²SCAN, so the atom without a site is the host's.", "r²SCAN": 2.65, "HSE06": 2.67, "DD-RSH-CAM": 3.52}, {"member": "ZrO2 (Pca2_1)", "note": "It was also given starting structures that our other runs suggested, which other members may have lacked. At a charge of −3 it has taken one O's site in r²SCAN, so the atom without a site is the host's.", "r²SCAN": 2.73, "HSE06": 2.83, "DD-RSH-CAM": 3.58}, {"member": "Sc2O3 (Ia-3)", "note": "At a charge of −3 it has taken one O's site in r²SCAN, so the atom without a site is the host's.", "r²SCAN": 2.77, "HSE06": 2.89, "DD-RSH-CAM": 3.88}, {"member": "Dy2O3 (Ia-3)", "note": "At a charge of −3 it has taken one O's site in r²SCAN, so the atom without a site is the host's.", "r²SCAN": 2.91, "HSE06": 2.94, "DD-RSH-CAM": 4.04}, {"member": "HfZrO4 (P2_1)", "note": "It was also given starting structures that our other runs suggested, which other members may have lacked. At a charge of −3 it has taken one O's site in r²SCAN, so the atom without a site is the host's.", "r²SCAN": 2.65, "HSE06": 2.68, "DD-RSH-CAM": 3.45}, {"member": "HfO2 (P2_1/c)", "note": "It was also given starting structures that our other runs suggested, which other members may have lacked. At a charge of −3 it has taken one O's site in r²SCAN, so the atom without a site is the host's.", "r²SCAN": 2.5, "HSE06": 2.59, "DD-RSH-CAM": 3.39}, {"member": "Y2O3 (Ia-3)", "note": "At a charge of −3 it has taken one O's site in r²SCAN, so the atom without a site is the host's.", "r²SCAN": 2.93, "HSE06": 3.0, "DD-RSH-CAM": 4.21}, {"member": "HfO2 (Pca2_1)", "note": "It was also given starting structures that our other runs suggested, which other members may have lacked. At a charge of −3 it has taken one O's site in r²SCAN, so the atom without a site is the host's.", "r²SCAN": 2.65, "HSE06": 2.69, "DD-RSH-CAM": 3.47}, {"member": "Y3Al5O12 (Ia-3d)", "note": "It was also given starting structures that our other runs suggested, which other members may have lacked. At a charge of −3 it has taken one O's site in r²SCAN, so the atom without a site is the host's.", "r²SCAN": 3.41, "HSE06": 3.38, "DD-RSH-CAM": 4.7}, {"member": "ZrSiO4 (I4_1/amd)", "note": "It was also given starting structures that our other runs suggested, which other members may have lacked. At a charge of −3 it has taken one O's site in r²SCAN, so the atom without a site is the host's.", "r²SCAN": 2.94, "HSE06": 2.97, "DD-RSH-CAM": 4.13}, {"member": "YOF (R-3m)", "note": "It is (+1/−1) in each method. At a charge of −3 it has taken one F's site in r²SCAN, so the atom without a site is the host's.", "r²SCAN": 2.78, "HSE06": 2.87, "DD-RSH-CAM": 4.12}, {"member": "MgO (Fm-3m)", "note": "It was also given starting structures that our other runs suggested, which other members may have lacked. At a charge of −3 it has taken one O's site in r²SCAN, so the atom without a site is the host's.", "r²SCAN": 3.94, "HSE06": 3.85, "DD-RSH-CAM": 5.32}, {"member": "HfSiO4 (I4_1/amd)", "note": "It was also given starting structures that our other runs suggested, which other members may have lacked. At a charge of −3 it has taken one O's site in r²SCAN, so the atom without a site is the host's.", "r²SCAN": 3.05, "HSE06": 3.13, "DD-RSH-CAM": 4.33}, {"member": "MgAl2O4 (Fd-3m)", "note": "It was also given starting structures that our other runs suggested, which other members may have lacked. At a charge of −3 it has taken one O's site in r²SCAN, so the atom without a site is the host's.", "r²SCAN": 3.82, "HSE06": 3.75, "DD-RSH-CAM": 5.29}, {"member": "SiO2 (P3_221)", "note": "It was also given starting structures that our other runs suggested, which other members may have lacked. At a charge of −1 and −3 it has taken one O's site in r²SCAN, so the atom without a site is the host's.", "r²SCAN": 4.73, "HSE06": 4.76, "DD-RSH-CAM": 7.16}, {"member": "Al2O3 (R-3c)", "note": "It was also given starting structures that our other runs suggested, which other members may have lacked. At a charge of −3 it has taken one O's site in r²SCAN, so the atom without a site is the host's.", "r²SCAN": 3.95, "HSE06": 3.84, "DD-RSH-CAM": 5.29}, {"member": "CaF2 (Fm-3m)", "note": "At a charge of 0, −2 and −3 it has taken one F's site in r²SCAN, so the atom without a site is the host's.", "r²SCAN": 4.78, "HSE06": 4.95, "DD-RSH-CAM": 7.59}, {"member": "AlF3 (R-3c)", "note": "At a charge of −1 and −3 it has taken one F's site in r²SCAN, so the atom without a site is the host's.", "r²SCAN": 7.06, "HSE06": 7.0, "DD-RSH-CAM": 10.55}], "agreement": {"margin": 0.05, "all methods": {"on_each_member's_sign": {"agree": 100, "disagree": 0, "too_close_to_tell": 4}, "on_each_pair's_order": {"agree": 4853, "disagree": 81, "too_close_to_tell": 213}}, "DD-RSH-CAM against HSE06": {"on_each_member's_sign": {"agree": 96, "disagree": 0, "too_close_to_tell": 3}, "on_each_pair's_order": {"agree": 4615, "disagree": 53, "too_close_to_tell": 183}, "mean_difference": 0.498, "mean_absolute_difference_as_percent_of_the_mean_size": 28.0, "mean_absolute_difference_in_changes_between_members_as_percent_of_their_mean_size": 44.6}, "r²SCAN against HSE06": {"on_each_member's_sign": {"agree": 68, "disagree": 0}, "on_each_pair's_order": {"agree": 2165, "disagree": 15, "too_close_to_tell": 98}, "mean_difference": -0.0265, "mean_absolute_difference_as_percent_of_the_mean_size": 3.2, "mean_absolute_difference_in_changes_between_members_as_percent_of_their_mean_size": 8.2}, "r²SCAN+rVV10 against HSE06": {"on_each_member's_sign": {"agree": 30, "disagree": 0, "too_close_to_tell": 3}, "on_each_pair's_order": {"agree": 475, "disagree": 0, "too_close_to_tell": 53}, "mean_difference": -0.0233, "mean_absolute_difference_as_percent_of_the_mean_size": 7.1, "mean_absolute_difference_in_changes_between_members_as_percent_of_their_mean_size": 12.3}}}]}